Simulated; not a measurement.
{"formula": "MnPdTe3", "space_group": "Pm", "property": "band gap", "method": {"name": "HSE06, without phonons or spin–orbit coupling", "program": "dft", "known_error": "In our tests HSE06 left no gap in two magnets that are measured to have one of about 1 eV or more."}, "notes": ["The calculation keeps the crystal's symmetry, so it could miss a gap that needs orbitals or charges to order, or atoms to pair.", "The remaining notes are on the crystal's structure and ground state.", "r²SCAN+rVV10 can give a metal moments that are too large, or that the real one lacks, and can choose the wrong order."], "structure": {"cell": {"a": 5.535, "b": 3.946, "c": 6.31, "beta": 112.13}, "sites": [["Mn", "1a", 0, 0, 0], ["Pd", "1b", 0.4175, 0.5, 0.2954], ["Te", "1a", 0.21, 0, 0.4521], ["Te", "1a", 0.5186, 0, 0.0552], ["Te", "1b", 0.8617, 0.5, 0.6878]], "relaxed_in": "r²SCAN+rVV10", "starting_structure": "a calculated one from the Alexandria database"}, "values": {"band_gap_eV": 0.0}, "ground_state": {"method": "r²SCAN+rVV10", "program": "dft", "energy_above_hull_meV_per_atom": 144, "band_gap_eV": 0.0, "band_gap_with_spin_orbit_eV": 0.0, "magnetic_order": "ferromagnetic"}, "notes_on_the_results": {"notes": ["Neither spin has a gap at the Fermi level in HSE06."]}, "run_times": {"this_property": ["HSE06 single point with band energies, 2 runs (5 atoms, 120 k-points, bands at 8 k-points, spin-polarised): 50 to 56 s each on 16 vCPUs (Intel Xeon).", "PBEsol+U single point, 2 runs (5 atoms, 24 k-points, spin-polarised): 7 to 8 s each on 4 vCPUs (Intel Xeon).", "PBEsol+U search for the lowest filling of the orbitals (5 atoms, 24 k-points, spin-polarised, light settings): 8 s on 4 vCPUs (Intel Xeon).", "Together these used 30 vCPU-minutes."]}}